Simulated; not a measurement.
{"formula": "Sc3Fe2Si3", "space_group": "Cmcm", "property": "magnetic moments under pressure", "method": {"name": "r²SCAN, from cells of slightly less and more volume with the shape and atoms relaxed, at 0 K", "program": "dft", "known_error": "In our tests of r²SCAN on three strongly magnetic metals, the net moment's fall with pressure was within 12% of the measured one in two of them, but three times too small in YFe₂, and in 29 crystals whose d ln m/d ln V was 1 or more, another meta-GGA found no magnetic order in half, and typically differed by a factor of two in the rest."}, "notes": ["The remaining notes are on the crystal's structure and ground state.", "r²SCAN puts the magnetic metals Cr, Fe and Co too low in energy beside many of their compounds, so one that has been made can seem unstable, most of all where that element is among its competing phases.", "r²SCAN can give a metal moments that are too large, or that the real one lacks, and can choose the wrong order."], "structure": {"cell": {"a": 3.964, "b": 9.935, "c": 13.013}, "sites": [["Sc", "4c", 0, 0.1347, 0.25], ["Sc", "8f", 0, 0.417, 0.1129], ["Fe", "8f", 0, 0.2849, 0.583], ["Si", "4c", 0, 0.8297, 0.25], ["Si", "8f", 0, 0.1137, 0.0403]], "relaxed_in": "r²SCAN", "starting_structure": "a calculated one from the Materials Project"}, "values": {"log_moment_slope_with_log_volume": 2.43, "hydrostatic_bulk_modulus_GPa": 109}, "ground_state": {"method": "r²SCAN", "program": "dft", "energy_above_hull_meV_per_atom": 4, "magnetic_order": "antiferromagnetic"}, "notes_on_the_results": {"notes": ["With 2% less and more volume (steps of 0.02 in ln V), and the shape and atoms relaxed, in the same magnetic order, the pressure changes by +2.27 and −2.09 GPa, which is a bulk modulus of 109 GPa. Each 1% of volume changes a by 0.29%, b by 0.37% and c by 0.34%.", "The integral of the spin density's size, which is 0.59 μB per atom, changes by −5.01% when squeezed and by +4.69% when stretched, so d ln m/d ln V is 2.43."]}, "run_times": {"this_property": ["r²SCAN relaxation in a fixed cell, 6 runs (16 atoms, 450 k-points, spin-polarised): from 99 s (2 steps) to 2.6 min (4 steps) on 16 vCPUs (AMD EPYC), summing to 13 min."]}}